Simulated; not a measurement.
{"formula": "TaVSe3", "space_group": "C2/m", "property": "electric field gradients and quadrupole couplings", "method": {"name": "r²SCAN+rVV10", "program": "dft", "known_error": "In our tests on 74 crystals, none a known magnet or with a U, 83 quadrupole couplings lay typically 10% from the measured ones, but small ones can be far off, and in four salts with nearly degenerate d orbitals Fe's Mössbauer splittings were mostly 1.6 to 3 times too large."}, "notes": ["The gradients are for atoms at rest. Vzz is the tensor's principal value of largest size. A coupling is the size of eQVzz/h, for the isotope's tabulated quadrupole moment Q (Stone, IAEA, INDC(NDS)-0833, 2021). A site's number counts its element's sites in the structure's order.", "Spin–orbit coupling is left out, which can move the gradients at and beside Ta. In our tests it moved some heavy elements' by next to nothing, and Bi's in Bi₂Se₃ by over half.", "The gradients are those of the magnetic state, whose order, uneven filling of the orbitals or slight distortion can give a site a gradient or an asymmetry that the structure's symmetry forbids. Where it makes a site's atoms differ, the largest is given. An NQR line leaves out the hyperfine field of that order, which would split it."], "caution": "Some of these results are doubtful; see the notes after them.", "values": {"sites": {"Ta": {"Vzz_1e21_V_per_m2": -20.1, "asymmetry": 0.67, "isotope": "181Ta", "quadrupole_coupling_size_MHz": 1539, "highest_NQR_line_MHz": 314}, "V": {"Vzz_1e21_V_per_m2": -3.95, "asymmetry": 0.9, "Vzz_axis": "at 21° to its shortest bond (to Se)", "isotope": "51V", "quadrupole_coupling_size_MHz": 4.97, "highest_NQR_line_MHz": 0.972}, "Se1": {"Vzz_1e21_V_per_m2": -4.98, "asymmetry": 0.0}, "Se2": {"Vzz_1e21_V_per_m2": 7.98, "asymmetry": 0.24}, "Se3": {"Vzz_1e21_V_per_m2": -8.73, "asymmetry": 0.27}}}, "structure": {"cell": {"a": 13.273, "b": 3.259, "c": 11.716, "beta": 123.93}, "sites": [["Ta", "4i", 0.089, 0, 0.1452], ["V", "4i", 0.255, 0, 0.608], ["Se", "4i", 0.0898, 0, 0.3628], ["Se", "4i", 0.3211, 0, 0.3004], ["Se", "4i", 0.3942, 0, 0.0264]], "relaxed_in": "r²SCAN+rVV10", "starting_structure": "a calculated one from the Open Quantum Materials Database"}, "ground_state": {"method": "r²SCAN+rVV10", "program": "dft", "energy_above_hull_meV_per_atom": 150, "magnetic_order": "antiferromagnetic"}, "notes_on_the_results": {"notes": ["By Löwdin's projections, V's d orbitals hold 3.92 electrons, and dxy + dx²−y² − (dxz + dyz)/2 − dz² is −0.23, with z along the axis of Vzz. These counts move charge from anions to cations, so they compare only between sites with like neighbours, and to about 0.03 electron. A positive imbalance makes Vzz more positive, but uneven p orbitals, which aren't counted, often outweigh it.", "At Ta, Se1, Se2 and Se3, a coarser mesh of k-points may change the gradient by up to a quarter, or by 0.04 × 10²¹ V/m² where it is small.", "Where the asymmetry is near 1, Vzz's sign and axis say little.", "The remaining notes are on the crystal's structure and ground state.", "DFT often gives a metal weak moments that the real one lacks, so this one's may not be real.", "The ground state's bands, in r²SCAN+rVV10, touch or overlap only slightly, and that functional can close a real gap."]}, "run_times": {"this_property": ["r²SCAN+rVV10 single point with electric field gradients, 2 runs (20 atoms, spin-polarised): 2.8 min (240 k-points) and 4.4 min (480 k-points) on 16 vCPUs (AMD EPYC).", "r²SCAN+rVV10 single point (20 atoms, 270 k-points, spin-polarised): 3.0 min on 16 vCPUs (AMD EPYC).", "Together these used 2.7 vCPU-hours."]}}